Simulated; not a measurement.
{"formula": "RuAsP", "space_group": "Pmn2_1", "property": "point defect", "of": {"defect": "As vacancy"}, "method": {"name": "HSE06 supercell at one k-point, with the atoms held where r²SCAN left them after a search in PBEsol, and corrected for its size", "program": "VASP 6.6.1, with our DFT code for the band gap and the permittivities, our DFT code for the step to the valence-band top, and pydefect 0.10.1 for the correction", "known_error": "This sort of defect wasn't checked systematically, but donors' levels deeper than 0.1 eV were 0.3 eV from measured ones on average, and anion vacancies' 0.5 eV. Any check of this hybrid's levels against measurement, here or in the notes, used r²SCAN's step from the supercell's highest filled level to the valence-band top. None was repeated with the hybrid's own step, which is used here. That step is calculated in our DFT code, and is taken to be the same in VASP."}, "notes": ["Charges from +3 to −1 were calculated, in a supercell of 48 atoms whose images lie 10.0 Å apart. There, at one mean-value k-point, away from Γ, VASP relaxed eleven defect structures with PBEsol, and then, with r²SCAN, the best at each charge that the defect held. A relaxation stops, often at its first step in the second functional, once it is predicted to gain under 4 meV more in the first or 8 meV in the second, and that gain is counted. One that runs out of steps may have up to 50 meV left. The size correction (after Kumagai and Oba) uses a static permittivity of 28 to 34 by axis.", "This method has missed carriers that trap themselves on low-spin Co in its oxides, so it may miss one on Ru here, and a level near a band edge may in truth be deeper."], "caution": "Some of these results are doubtful; see the notes after them.", "values": {"host_band_gap_eV": 1.0, "stable_charges": null, "transition_levels": [{"charges": "+1/0", "above_valence_band_eV": null, "below_conduction_band_eV": null}, {"charges": "0/-1", "above_valence_band_eV": 0.57, "below_conduction_band_eV": 0.43}]}, "structure": {"cell": {"a": 2.946, "b": 6.063, "c": 5.273}, "sites": [["Ru", "2a", 0, 0.236, 0], ["As", "2a", 0, 0.6229, 0.1542], ["P", "2a", 0, 0.8838, 0.8204]], "relaxed_in": "r²SCAN", "starting_structure": "a calculated one from the Open Quantum Materials Database"}, "ground_state": {"method": "r²SCAN", "program": "our DFT code", "energy_above_hull_meV_per_atom": 6, "magnetic_order": "none"}, "notes_on_the_results": {"notes": ["VASP then ran HSE06 on four of the defect's structures and on the perfect cell, with the atoms held. Those are the states that were stable in r²SCAN or might become so, and the hybrid hasn't tested any other charge. The valence-band top is the perfect cell's highest level, moved by HSE06's own step from its k-point to the true top, and the gap of 1.0 eV is HSE06's by our DFT code. The step from the perfect cell's highest filled level to the valence-band top is 0.39 eV, by two HSE06 runs in our DFT code on r²SCAN's structures: the perfect supercell at its one k-point, and the crystal's own cell on a k-mesh. Having only one k-point shifts that level, usually downwards through the exact exchange, and counting the step from it cancels that error.", "The study in r²SCAN has these doubts. The energy at a charge of +3 turns on whether one of its orbitals shifts with a band edge from r²SCAN to HSE06, so neither that nor its levels are settled. The closed shell at a charge of +1 came out unstable beside a stable open one, from whose structure it wasn't started. So a lower form or spin of it may have been missed, and its energy and levels aren't settled. That charge may be the lowest in mid-gap, so the energy there isn't settled. Whether a charge more positive than +1 is stable isn't known, since that turns on an energy that this method can't give. The hybrid ran only on its structures, so a level beside a charge of +1 isn't settled here either.", "A carrier is widely spread in the hybrid. In so small a cell its exchange with itself and the size correction then make its level too deep, so that isn't settled.", "As the Fermi level rises through the gap, the defect's charge seems to go from +1 to 0, then −1. (+1/0) isn't settled, and came out 0.20 eV above the valence-band top and 0.80 eV below the conduction-band bottom. (0/−1) lies 0.57 eV above the valence-band top and 0.43 eV below the conduction-band bottom.", "Counting from the valence-band top, the study from r²SCAN's energies, in the same gap, has (+3/0) unsettled at 0.17 eV; (0/−1) at 0.21 eV. Not all of that study's levels are settled.", "At a charge of +1, its nearest P (at first 2.37 Å away) moves about 0.3 Å outwards, and its 3 nearest Ru (at first 2.49 Å away) move about 0.1 Å outwards. At a charge of 0, with one unpaired electron and 53% of the atoms' spin on two Ru, its nearest P (at first 2.37 Å away) moves about 0.3 Å outwards, and its 3 nearest Ru (at first 2.49 Å away) move about 0.1 Å outwards. At a charge of −1, its nearest P (at first 2.37 Å away) moves about 0.3 Å outwards, and its 3 nearest Ru (at first 2.49 Å away) move about 0.1 Å outwards.", "At a charge of +1 a carrier has a wide orbital, which in so small a cell gains up to 0.17 eV too much by exchange with itself, so it may be bound that much less.", "The remaining notes are on the crystal's structure and ground state.", "In r²SCAN, a gap as narrow as this crystal's is often half the real one, or less."]}, "run_times": {"this_property": ["Our DFT code, r²SCAN single point (6 atoms, 108 k-points): 7 s on 4 vCPUs (Intel Xeon).", "Our DFT code, HSE06 single point with band energies (6 atoms, 225 k-points, bands at 7 k-points): 1.9 min on 16 vCPUs (Intel Xeon).", "Our DFT code, r²SCAN single point with band energies (6 atoms, 250 k-points, bands at 4 k-points): 13 s on 4 vCPUs (Intel Xeon).", "Our DFT code, r²SCAN DFPT Γ-point phonons, permittivity and Born charges with their ground state (6 atoms, 240 k-points, further k-points of its own for the field's response): 24 s on 16 vCPUs (AMD EPYC).", "pydefect, finite-size charge corrections, 16 runs: 1 to 3 s each on 4 vCPUs, summing to 33 s.", "Our DFT code, HSE06 single point of the perfect supercell for the step to the valence-band top (48 atoms, 1 k-point): 27 s on 16 vCPUs (Intel Xeon).", "Our DFT code, HSE06 single point with band edges for the step to the valence-band top (6 atoms, 180 k-points): 40 s on 16 vCPUs (Intel Xeon).", "Its runs, timed or not, include those on the perfect crystal, and the semilocal search for the defect's structures."]}}